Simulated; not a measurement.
{"formula": "GaAl2Sb3", "space_group": "Cc", "property": "refractive index and optical absorption", "method": {"name": "r²SCAN+rVV10 by independent particles, moved to HSE06's gap, without excitons, local fields, phonons or spin–orbit coupling", "program": "dft", "known_error": "In our tests on 54 crystals with direct gaps over 1.2 eV, it missed the refractive index measured below the gap by 3% on average, while Abbe numbers were about a quarter too high, and absorption near the edge was often only half the measured."}, "notes": ["If p, d or f levels of Sb form a band edge, spin–orbit coupling mixes them, which can brighten a weak or forbidden transition, though not one that parity forbids.", "The onsets share the error of HSE06's gap. In our tests on 150 semiconductors to which it gave 1 to 4 eV, HSE06 missed the measured gap by 0.3 eV on average, and was up to about 1 eV too narrow in ionic ones.", "The remaining notes are on the crystal's structure and ground state.", "The gap in r²SCAN+rVV10 is typically 20 to 30% too narrow, by our tests.", "With spin–orbit coupling a gap in r²SCAN+rVV10 is usually too narrow, so it needn't be nearer the real one than the gap without."], "caution": "Some of these results are doubtful; see the notes after them.", "values": {"refractive_index_at_long_wavelengths": 3.3, "electronic_permittivity": 10.9, "refractive_index_at_589_nm": 4.07, "refractive_index_at_589_nm_by_polarisation": {"along b": 4.05, "at 33° from a": 4.06, "at 53° from c": 4.1}, "birefringence_at_long_wavelengths": 0.006, "birefringence_at_589_nm": 0.048, "abbe_number": null, "onset_of_direct_absorption_at_1_per_μm_eV": 1.88, "onset_above_band_gap_eV": 0.29, "onset_of_direct_absorption_at_10_per_μm_eV": 2.39, "direct_absorption_at_589_nm_per_μm": 2.8, "efficiency_of_an_ideal_solar_cell_0.5_μm_thick_by_direct_absorption_percent": 20.4}, "structure": {"cell": {"a": 7.518, "b": 13.024, "c": 7.519, "beta": 109.38}, "sites": [["Ga", "4a", 0, 0.0828, 0], ["Al", "4a", -0.0003, 0.2496, 0.5], ["Al", "4a", 0.0005, 0.4165, 1.0003], ["Sb", "4a", 0.1244, 0.0826, 0.3736], ["Sb", "4a", 0.1244, 0.2489, 0.8752], ["Sb", "4a", 0.1266, 0.4166, 0.3756]], "relaxed_in": "r²SCAN+rVV10", "starting_structure": "a calculated one from the Alexandria database"}, "ground_state": {"method": "r²SCAN+rVV10", "program": "dft", "energy_above_hull_meV_per_atom": 3, "magnetic_order": "none"}, "notes_on_the_results": {"notes": ["Every transition is moved up by 0.32 eV, which makes the least direct gap 1.60 eV, as in HSE06. That is also its band gap, to within 0.02 eV.", "The transition across r²SCAN+rVV10's least direct gap, at Γ, is forbidden or nearly so: its Kane energy 2|p|²/m is under 0.01 eV. The first transition at that point whose mean Kane energy is 1 eV or more lies 0.23 eV higher.", "The polarisations' onsets lie close together: their spread, from where one reaches 1 per μm to where all do, is 0.02 eV.", "Up to 9 eV, the mean ε₂, smoothed, has a peak of 31 at 4.2 eV.", "Light of 589 nm lies above the direct gap, so the index there is the real part of a complex one, which we haven't tested and which can change fast with the wavelength. The mean index rises by 0.7760 from 656 to 486 nm, for an Abbe number of 4.0, which doesn't count, since the crystal absorbs at or near those wavelengths.", "Sunlight (AM1.5G) offers 25.9 mA/cm² above the band gap of 1.59 eV, of which a film 500 nm thick on a mirror, with no reflection at its front, absorbs 17.3. With only the radiative loss of a perfect absorber with that gap, a film's efficiency would be 20.4%.", "Spin–orbit coupling, which is left out, narrows the least direct gap by 0.23 eV, and may move the onsets by as much. The absorption at 589 nm could then be much stronger."]}, "run_times": {"this_property": ["HSE06 single point with band energies (12 atoms, 36 k-points, bands at 3 k-points): 37 s on 16 vCPUs (AMD EPYC).", "r²SCAN+rVV10 single point with independent-particle optics, 2 runs (12 atoms, 60 k-points): 46 s (1 k-point for the optics, 20 empty bands) and 15 min (62 empty bands) on 4 vCPUs.", "Together these used 75 vCPU-minutes."]}}